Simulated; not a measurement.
{"title": "On bare hexagonal La₂O₃(0001), Hhfac hands one hfac to one La atom, while the rest of it bonds to an O atom", "sort": "barrier of a ligand's transfer to an oxide", "process": "A model of a step in thermal atomic layer etching. Materials and reagents are varied systematically, so this pair needn't be a known or workable etch.", "equation": "O* + Hhfac → O–H* + hfac*", "notation": "A star marks what is bound to the surface. Each gas is the one written molecule, though some would condense or form dimers, as those of Al and Ga do strongly. hfac is hexafluoroacetylacetonate.", "surface": "bare hexagonal La₂O₃(0001). The reacting atom is one of the top La atoms, chosen for its low coordination. It starts with 6 O as neighbours. Only paths that hand the ligand to that atom were searched.", "series": [{"series": "On oxides, Hhfac hands one hfac to a metal atom, while the rest of it bonds to an O atom", "what_changes": "the surface", "here": "bare hexagonal La₂O₃(0001)"}, {"series": "On bare hexagonal La₂O₃(0001), HL hands one L to one La atom, while the rest of it bonds to an O atom", "what_changes": "the ligand L", "here": "hfac"}], "method": {"slab": "The slab was cut from the bulk crystal, with 2 layers of five planes, of which the lowest is held. Its back is bare and relaxed. For this record DFT relaxed all but the 45 held atoms of the slab's 90 (La₃₆O₅₄), in a periodic cell of 11.79 by 11.79 Å at 120° (1.20 nm²) that is 30 Å high.", "dft": "Plane-wave PAW DFT, with a cutoff of 570 eV (around which the plane waves fade out), a 2×2 mesh of k-points shifted from Γ by 0.5 and 0.5 of a step, Gaussian smearing of 0.02 eV and a dipole correction. Each gas is one molecule in a box, at the same cutoff. Structures were converged on r²SCAN+rVV10's own forces, to 0.03 eV/Å unless a doubt says otherwise, by our optimiser, in which a learned potential only chooses the next point. Each energy is then a single point with a search for lower electronic states, magnetic ones included. The values in HSE06-D3(BJ), rev-vdW-DF2, RPBE and ωB97M-V are such single points on r²SCAN+rVV10's structures, and not those methods' own minima or saddles. RPBE has no dispersion term, so can put a state that dispersion binds, as it does a large adsorbed molecule, far too high.", "search": "Paths were searched with the potential PET-MAD (PET-MAD-S 1.6, learned from r²SCAN without spin), with D3(BJ) added. From 16 choices of reacting atoms it relaxed 224 poses with the bonds half made, tried to climb from 32 of them to saddles, and drove the bonds from 20 other starts, and found 30 paths, repeats included. The choices were of these sorts: H goes to a bridging O of the same La atom; H goes to a bridging O that isn't bonded to that La atom. One of the lowest paths was then tried in the DFT run that was kept. A lower path, or another reaction altogether, may exist. Any barrier between the gas and the path's start wasn't searched for in DFT.", "warnings": "The optimiser's points go through the program's interface for dynamics, which can warn of a trajectory's energy whenever the search jumps to an unrelated structure. A real change of electronic state at a given structure shows against its single point, and is then listed as a doubt."}, "known_errors": ["This sort of step hasn't been checked against measurements on surfaces.", "A search with twice the effort and another seed led DFT to a highest saddle or a product over 0.1 eV lower in 8 of 28 repeated cases (by up to 1.19 eV), and to another sort of outcome in 3. On bare oxides alone, it found a lower one in 4 of 7. A finer k-mesh changed 14 cases' energies by 0.003 eV on average (0.4% of their mean size), and by at most 0.01.", "Molecules and crystals passed our check of the changes between like cases, against measured or tabulated enthalpies, which include the vibrations that these energies lack. r²SCAN+rVV10's mean errors, with their shares of the enthalpies' mean size, were 0.17 eV (5%) for 19 sublimations of halides, 0.10 eV (9%) for 13 gaseous dimers and adducts, 0.31 eV (33%) for 9 gas reactions that each exchange two to four F for Cl (half of it from InF₃ alone) and 0.33 eV (35%) for 4 reactions that form gaseous acetylacetonates. In the first two groups its values mostly lie above the enthalpies. On r²SCAN+rVV10's structures the four shares were 4, 8, 50 and 52% in HSE06-D3(BJ); 11, 10, 39 and 46% in rev-vdW-DF2; 43, 42, 41 and 53% in RPBE; 4, 5, 35 and 24% in ωB97M-V.", "Energies are electronic ones, extrapolated to no smearing, with no zero-point, thermal or entropy terms and no spin–orbit coupling. They hold for this slab and coverage, and the slab's size wasn't varied for this case."], "doubts": ["Some of these results are doubtful; see the notes after them."], "reacting_bonds": {"site_and_mechanism": "H goes to a bridging O of the same La atom", "bonds_to_form": ["O92–La78", "H91–O90"], "bonds_to_break": ["H91–O104"], "bonds_free_to_break_or_stay": ["O90–La78"]}, "outcome": "No saddle was found, and the barrier is unknown. The path that ran downhill began 0.16 eV above the reactants apart, and the way there wasn't calculated.", "values": [{"quantity": "barrier", "definition": "No saddle was found, in r²SCAN+rVV10. The other methods didn't test that.", "eV": null}, {"quantity": "reaction energy", "definition": "The energy of the path's end less that of the reactants apart. It's negative where the step releases energy. The product is the minimum in which this path ends, and may not be the lowest.", "eV": {"r²SCAN+rVV10": -2.35, "HSE06-D3(BJ)": -2.42, "rev-vdW-DF2": -1.96, "RPBE": -0.85, "ωB97M-V": -2.39}, "agreement": "The slab's 4 methods with dispersion agree on the sign, and span 0.46 eV, or 20% of r²SCAN+rVV10's value. RPBE, without dispersion, has the same sign as r²SCAN+rVV10."}, {"quantity": "reaction energy to the lowest product found", "definition": "The same equation's energy, to a product that DFT relaxed from a given start, which one of this case's own DFT runs had met and passed over. No path to that product is given. This case's series take this value. Its route or site: H goes to a bridging O of the same La atom. In it La78 is bonded to O90, O86, O87, O92, O69, O70 and O72; O87 is bonded to H91, La76, La78 and La75; H91 is bonded to O87; O92 is bonded to C93 and La78; O104 is bonded to C99 and La75. r²SCAN+rVV10 chose that product, and in RPBE the path's own is lower.", "eV": {"r²SCAN+rVV10": -2.54, "HSE06-D3(BJ)": -2.53, "rev-vdW-DF2": -2.03, "RPBE": -0.43, "ωB97M-V": -2.62}, "agreement": "The slab's 4 methods with dispersion agree on the sign, and span 0.59 eV, or 23% of r²SCAN+rVV10's value. RPBE, without dispersion, has the same sign as r²SCAN+rVV10."}], "notes": ["DFT's first path began at +0.16 eV from the reactants apart in r²SCAN+rVV10, had no saddle, and left the barrier unknown. It then tried the proposed paths that have saddles. That gave a path whose saddles and end reach -2.23 eV, and whose reaction energy is -2.23 eV. It may have had no saddle, or a higher start. It was less sound or not clearly better, so this record gives the first. The first's reaction energy is -2.35 eV."], "states": {"about": "All of these are r²SCAN+rVV10's, unless a key names another method. An atom's number is its place in the cell, and a bonded neighbour is any atom within about 1.3 times the sum of the covalent radii, which at a saddle can be a mere contact. Energies count from the surface before the step, with any arriving gas far away. Stiff vibrations are the harmonic ones above 1300 cm⁻¹, of the atoms around the reacting bonds alone. A slab's gap and edges are those of the whole thin slab at its k-points, surface states and underside included, so they aren't the material's own. Those points omit Γ, so they can overstate even the slab's gap, and serve only to compare states. Where a molecule has no bound empty level, its LUMO is a state of its box. The dipole is the whole cell's, and is positive where its positive end is on top.", "in_order": [{"state": "the surface before the step", "is": "a minimum", "lengths_Å": {"O90–La78": 2.35}, "bonded_neighbours_Å": {"La78": "O87 2.35, O90 2.35, O86 2.35, O69 2.72, O70 2.72, O72 2.72", "O90": "La79 2.35, La78 2.35, La81 2.35"}, "bader_charges_e": {"La78": 2.09, "O90": -1.38}, "gap_eV": {"r²SCAN+rVV10": 4.45, "HSE06-D3(BJ)": 5.39}, "band_edges_from_the_vacuum_eV": {"r²SCAN+rVV10": {"highest_filled": -5.74, "lowest_empty": -1.29}, "HSE06-D3(BJ)": {"highest_filled": -6.37, "lowest_empty": -0.98}}, "dipole_e_Å": 0.01}, {"state": "the arriving gas", "is": "a molecule of C₅H₂O₂F₆", "lengths_Å": {"H91–O104": 1.01}, "stiff_vibrations_per_cm": [1388, 1543, 1665, 2895], "bonded_neighbours_Å": {"H91": "O104 1.01", "O92": "C93 1.23", "O104": "H91 1.01, C99 1.31"}, "bader_charges_e": {"H91": 0.65, "O92": -1.15, "O104": -1.16}, "homo_lumo_gap_eV": {"r²SCAN+rVV10": 3.76, "HSE06-D3(BJ)": 4.67}}, {"state": "the path's start", "is": "no minimum, but the point from which DFT's free relaxation began, as the potential's search placed it", "energy_eV": 0.16, "lengths_Å": {"O92–La78": 4.47, "H91–O90": 2.68, "H91–O104": 0.97, "O90–La78": 2.38}}, {"state": "the path's end", "is": "a minimum", "energy_eV": -2.35, "lengths_Å": {"O92–La78": 2.76, "H91–O90": 0.97, "H91–O104": 2.05, "O90–La78": 2.62}, "stiff_vibrations_per_cm": [1517, 1655, 3720], "bonded_neighbours_Å": {"La78": "8 O at 2.33 to 2.92", "O90": "H91 0.97, La81 2.53, La79 2.53, La78 2.62", "H91": "O90 0.97", "O92": "C93 1.26, La78 2.76, La74 2.80, La75 2.82", "O104": "C99 1.24, La78 2.61"}, "bader_charges_e": {"La78": 2.14, "O90": -1.35, "H91": 0.58, "O92": -1.25, "O104": -1.22, "sum over the atoms from the gas": -0.31}, "gap_eV": {"r²SCAN+rVV10": 2.33, "HSE06-D3(BJ)": 3.32}, "dipole_e_Å": -0.13, "other_bonds_since_the_reactants": "La56–O83, La74–O92, La75–O92 and La78–O104 formed"}]}, "structures": {"about": "Positions in Å of the reacting groups and the atoms that hold them, with the vacuum along +z. The minima and saddles are r²SCAN+rVV10's. The slab is periodic in its plane, so two bonded atoms may be printed a cell apart.", "the path's start": "O69 -0.01 6.80 14.15; O70 2.04 10.16 14.22; O72 3.93 6.89 14.21; La74 0.00 4.53 15.69; La75 -1.97 7.94 15.69; La78 2.00 7.96 15.76; La79 3.93 11.32 15.70; La81 5.88 7.95 15.70; O86 1.97 5.66 16.25; O87 0.00 9.08 16.26; O90 3.95 9.09 16.50; H91 3.88 9.05 19.18; O92 0.89 6.95 19.98; C93 1.23 7.05 21.13; C94 0.40 6.33 22.24; F95 -0.07 7.23 23.13; F96 -0.62 5.66 21.74; F97 1.19 5.47 22.92; C98 2.36 7.79 21.66; C99 3.22 8.49 20.90; C100 4.35 9.27 21.55; F101 4.67 8.79 22.75; F102 5.45 9.25 20.78; F103 4.00 10.56 21.71; O104 3.12 8.59 19.58; H105 2.53 7.78 22.73", "the path's end": "O69 0.22 6.94 14.17; O70 2.08 10.21 14.22; O72 4.02 6.90 14.20; La74 0.05 4.50 15.64; La75 -1.97 8.00 15.64; La78 1.81 7.86 15.84; La79 3.93 11.42 15.67; La81 5.96 7.89 15.67; O86 2.05 5.56 16.16; O87 -0.07 9.20 16.19; O90 3.97 9.09 16.67; H91 3.76 8.97 17.60; O92 -0.17 6.69 17.37; C93 -0.40 6.59 18.61; C94 -1.72 5.85 18.90; F95 -2.75 6.51 18.31; F96 -1.69 4.62 18.33; F97 -2.02 5.70 20.18; C98 0.35 7.04 19.67; C99 1.56 7.74 19.49; C100 2.32 8.20 20.75; F101 1.78 7.77 21.90; F102 3.59 7.75 20.70; F103 2.37 9.54 20.79; O104 2.11 8.06 18.43; H105 0.01 6.86 20.68"}, "notes_on_the_results": {"doubts": ["One of the potential's lowest adsorbed complexes reacted as DFT relaxed it, by this step or another, so there may be a way with no barrier."]}, "run_times": ["search for a molecule's low forms with the learned potential OrbMol-v2 (15 atoms): 82 s on 8 vCPUs (AMD EPYC).", "search for the step's paths with the learned potential PET-MAD and D3(BJ) (105 atoms): 2,549 s on 16 vCPUs (Intel Xeon).", "r²SCAN+rVV10 relaxation, with the learned potential PET-MAD choosing the steps, 13 runs (90 to 105 atoms): 75 to 822 s each on 16 vCPUs (AMD EPYC, AMD EPYC 9755, Intel Xeon).", "r²SCAN+rVV10 single point, with a search for lower electronic states, 17 runs (90 to 105 atoms): 154 to 682 s each on 16 vCPUs (AMD EPYC, AMD EPYC 9755, Intel Xeon, Intel Xeon 6975P-C).", "r²SCAN+rVV10 relaxation of a molecule in the DFT code, with the learned potential PET-MAD choosing the steps (15 atoms): 44 s on 8 vCPUs (AMD EPYC).", "r²SCAN+rVV10 single point of a molecule in the DFT code, with a search for lower electronic states (15 atoms): 38 s on 8 vCPUs (AMD EPYC).", "r²SCAN+rVV10 search for saddles and their ends in the DFT code, with the learned potential PET-MAD choosing the steps, 2 runs (105 atoms): 1,128 to 12,771 s each on 16 vCPUs (AMD EPYC, Intel Xeon).", "rev-vdW-DF2 single point of a molecule in the DFT code, with a search for lower electronic states (15 atoms): 22 s on 8 vCPUs (AMD EPYC).", "RPBE single point of a molecule in the DFT code, with a search for lower electronic states (15 atoms): 12 s on 8 vCPUs (AMD EPYC).", "HSE06-D3(BJ) single point of a molecule in the DFT code, with a search for lower electronic states, 2 runs (15 atoms): 17 to 19 s each on one H200.", "ωB97M-V single point of a molecule in the DFT code, with a search for lower electronic states, 2 runs (15 atoms): 18 to 22 s each on one H200.", "rev-vdW-DF2 single point, with a search for lower electronic states, 6 runs (90 to 105 atoms): 117 to 349 s each on 16 vCPUs (AMD EPYC, AMD EPYC 9755, Intel Xeon, Intel Xeon Platinum 8488C).", "RPBE single point, with a search for lower electronic states, 6 runs (90 to 105 atoms): 113 to 382 s each on 16 vCPUs (AMD EPYC, AMD EPYC 9755, Intel Xeon).", "HSE06-D3(BJ) single point, with a search for lower electronic states (90 atoms): 36 s on one H200.", "ωB97M-V single point, with a search for lower electronic states (90 atoms): 90 s on one H200.", "HSE06-D3(BJ) single point, with a search for lower electronic states, 4 runs (90 to 105 atoms): 26 to 36 s each on one H100.", "ωB97M-V single point, with a search for lower electronic states, 5 runs (90 to 105 atoms): 86 to 109 s each on one H100.", "r²SCAN+rVV10 force constants by finite differences in the DFT code, 4 runs (90 to 105 atoms): 1,873 to 5,359 s each on 16 vCPUs (AMD EPYC, Intel Xeon).", "r²SCAN+rVV10 force constants by finite differences in the DFT code (15 atoms): 146 s on 8 vCPUs (AMD EPYC).", "search for low forms with the learned potential PET-MAD and D3(BJ), 4 runs (92 to 105 atoms): 1,470 to 3,362 s each on 16 vCPUs (AMD EPYC, Intel Xeon).", "search for low forms with the learned potential PET-MAD and D3(BJ) (90 atoms): 1,950 s on 32 vCPUs (AMD EPYC).", "HSE06-D3(BJ) single point, with a search for lower electronic states (105 atoms): 1,874 s on 16 vCPUs (AMD EPYC).", "a run of the DFT code that needed more memory (105 atoms): 3,083 s on 16 vCPUs (AMD EPYC 9755).", "r²SCAN+rVV10 relaxation of a molecule in the DFT code, with the learned potential OrbMol-v2 choosing the steps (15 atoms): 27 s on 16 vCPUs (AMD EPYC).", "r²SCAN+rVV10 single point of a molecule in the DFT code, with a search for lower electronic states (15 atoms): 29 s on 16 vCPUs (AMD EPYC).", "rev-vdW-DF2 single point of a molecule in the DFT code, with a search for lower electronic states (15 atoms): 20 s on 16 vCPUs (AMD EPYC).", "RPBE single point of a molecule in the DFT code, with a search for lower electronic states (15 atoms): 13 s on 16 vCPUs (AMD EPYC)."]}